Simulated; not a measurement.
{"formula": "LiLa(CN2)2", "space_group": "P2_1/m", "property": "lattice thermal conductivity", "of": {"temperature_K": 300}, "method": {"name": "the phonons' Boltzmann equation with three-phonon, four-phonon and isotope scattering, and wave-like tunnelling between branches, on forces from r²SCAN", "program": "The DFT code, and phono3py 4.13, with our own scripts for the force constants, the four-phonon rates and the isotopes' scattering", "known_error": "In our test of r²SCAN near 300 K on 44 crystals that are bonded in three dimensions, it lay typically 13% above single crystals' measured values and 50% above polycrystals', and one in ten was off by a factor of 2. Our first tests had four-phonon rates from the quartic constants alone. With this record's method, on r²SCAN's or r²SCAN+rVV10's forces from the DFT code, 68 crystals' conductivities near 300 K lay a median of 12% above their measured values, and missed them by a factor of 1.3 on average. Most of those have no molecular ion."}, "notes": ["The crystal is taken as perfectly ordered, and any mixing of its elements on one kind of site, as in a solid solution, would usually lower the conductivity, and greatly if their masses differ widely.", "The conductivity is a mean over directions, for the perfect lattice as it is at 0 K, whether or not that survives to this temperature.", "The force constants were fitted to the forces in 86 randomly displaced supercells, with Born charges found by perturbation theory with r²SCAN.", "The strongest bonds set the cubic forces' share, which says little of a loosely held atom.", "The carriers' medians are weighted by the heat that each mode carries, and that of the free path needn't be the product of the other two. These medians follow whichever modes still carry the heat, so more scattering can raise them.", "Branches are counted from the lowest at each wavevector.", "The phonons' mesh has 495 wavevectors, and a listed mode's share of the heat is that of all its equivalent wavevectors together. The modes nearest Γ also stand for the longer waves that the mesh misses, so their shares, and those of the lowest frequencies, depend on the mesh.", "Tunnelling between branches is in the conductivity, and is left out of the shares of the heat and of the medians.", "Wavevectors q are in the reciprocal axes of the conventional cell.", "The remaining notes are on the crystal's structure and ground state.", "The gap in r²SCAN is typically 20 to 30% too narrow, by our tests."], "values": {"conductivity_W_per_m_K": 4.9, "conductivity_by_axis_W_per_m_K": {"a": 5.0, "b": 5.7, "c": 4.3}, "principal_conductivities_W_per_m_K": [4.0, 5.2, 5.7], "isotopically_pure_conductivity_W_per_m_K": 4.9, "conductivity_in_100_nm_grains_W_per_m_K": 3.6, "conductivity_by_axis_within_one_100_nm_grain_W_per_m_K": {"a": 3.3, "b": 4.3, "c": 3.3}, "frequency_below_which_heat_is_carried_in_100_nm_grains_cm-1": {"50%": 76, "90%": 222}, "percent_of_heat_by_the_lowest_three_branches_in_100_nm_grains": 58, "lattice_thermal_diffusivity_mm2_per_s": 2.3, "isochoric_heat_capacity_MJ_per_m3_K": 2.16, "heat_carriers": {"median_free_path_nm": 26, "median_speed_km_per_s": 2.6, "median_lifetime_ps": 9.3, "percent_of_heat_capacity_that_carries_half_the_heat": 1.3}, "frequency_below_which_heat_is_carried_cm-1": {"50%": 58, "90%": 190}, "percent_of_heat_by_frequency_cm-1": {"0 to 50": 41, "50 to 100": 33, "100 to 150": 11, "150 to 200": 5, "200 to 250": 4, "250 to 300": 3, "over 300": 2}, "percent_of_heat_by_branch": {"1": 25, "2": 25, "3": 18, "4": 8, "5": 8, "6": 3, "7 to 48": 14}, "modes_that_carry_the_most_heat": [{"branch": 3, "at": "q = (1/9, 0, 0)", "equivalent_wavevectors": 2, "frequency_cm-1": 39, "speed_km_per_s": 5.4, "lifetime_ps": 35, "percent_of_heat": 3.1}, {"branch": 3, "at": "q = (0, 1/11, 0)", "equivalent_wavevectors": 2, "frequency_cm-1": 47, "speed_km_per_s": 5.7, "lifetime_ps": 24, "percent_of_heat": 2.9}, {"branch": 2, "at": "q = (1/9, 1/11, 0)", "equivalent_wavevectors": 4, "frequency_cm-1": 30, "speed_km_per_s": 2.8, "lifetime_ps": 49, "percent_of_heat": 2.4}, {"branch": 2, "at": "q = (1/9, 0, 0)", "equivalent_wavevectors": 2, "frequency_cm-1": 16, "speed_km_per_s": 2.4, "lifetime_ps": 110, "percent_of_heat": 1.9}, {"branch": 3, "at": "q = (0, 0, 1/5)", "equivalent_wavevectors": 2, "frequency_cm-1": 44, "speed_km_per_s": 6.4, "lifetime_ps": 15, "percent_of_heat": 1.8}, {"branch": 1, "at": "q = (1/9, 1/11, −1/5)", "equivalent_wavevectors": 4, "frequency_cm-1": 31, "speed_km_per_s": 2.7, "lifetime_ps": 39, "percent_of_heat": 1.6}, {"branch": 1, "at": "q = (0, 0, 1/5)", "equivalent_wavevectors": 2, "frequency_cm-1": 15, "speed_km_per_s": 2.4, "lifetime_ps": 95, "percent_of_heat": 1.5}, {"branch": 2, "at": "q = (1/9, 0, −1/5)", "equivalent_wavevectors": 2, "frequency_cm-1": 32, "speed_km_per_s": 3.9, "lifetime_ps": 34, "percent_of_heat": 1.5}], "heat_capacity_weighted_anharmonic_linewidth_percent_of_frequency": 2.1, "cubic_forces_at_classical_thermal_displacements_percent_of_harmonic": 16, "four_phonon_percent_of_heat_carrying_phonons_scattering": 7, "tunnelling_percent_of_conductivity": 6}, "structure": {"cell": {"a": 5.428, "b": 3.783, "c": 10.151, "beta": 101.09}, "sites": [["Li", "2e", 0.0952, 0.25, 0.3549], ["La", "2e", 0.5189, 0.25, 0.8062], ["C", "2e", 0.7201, 0.25, 0.4727], ["C", "2e", 0.9253, 0.25, 0.11], ["N", "2e", 0.1494, 0.25, 0.1597], ["N", "2e", 0.6982, 0.25, 0.066], ["N", "2e", 0.7061, 0.25, 0.3493], ["N", "2e", 0.7461, 0.25, 0.5945]], "relaxed_in": "r²SCAN", "starting_structure": "a calculated one from the Materials Project"}, "ground_state": {"method": "r²SCAN", "program": "dft", "energy_above_hull_meV_per_atom": 0, "magnetic_order": "none"}, "notes_on_the_results": {"notes": ["The isotopes' scattering is by Tamura's formula, with each atom's density of modes from our own sum over 20,833 wavevectors, in place of phono3py's widths.", "The four-phonon rates are our own sum of the golden rule. Beside the quartic constants, their amplitude has the cubic ones in second order, which cancel much of the quartic term where stiff bonds swing.", "Resonances, which the three-phonon rates already count, are subtracted from the four-phonon ones, and a rate that then falls below zero is set to zero.", "The direction of the lowest principal value lies 21° from the normal to a and b.", "The conductivity would be 7% higher without four-phonon scattering, and 1% lower in the relaxation-time approximation.", "Our own correction for the longest sound waves, which phono3py's mesh samples poorly, gives 13% of the conductivity.", "The grains' walls are taken to scatter every phonon. The conductivity in grains includes 0.31 W/(m K) of tunnelling, which was calculated again with the walls' scattering added to the modes' widths. The values by axis within one grain include tunnelling.", "Tunnelling isn't calculated again for the mean values without four-phonon scattering and with one isotope of each element, but is held at 0.31 W/(m K).", "By the fitted force constants, the lowest optical mode at Γ is 68 cm⁻¹, moving the atoms mostly along b, with 75% of its kinetic energy on La and 20% on N; and the lowest mode of the waves that double the cell, at q = (0, 0, 1/2), is 28 cm⁻¹, moving the atoms mostly along a, with 69% of its kinetic energy on La and 23% on N. Under 40 cm⁻¹ the fit can be off by tens of cm⁻¹, and can hide a weak instability. A mode can be low because its atoms are heavy, so these shares needn't show which atom is held most loosely.", "A separate calculation of its harmonic spectrum, by frozen waves, found no imaginary mode at its own wavevectors."]}, "run_times": {"this_property": ["Drawing of randomly displaced supercells: 2 s on 4 vCPUs (AMD EPYC).", "r²SCAN single point, 24 runs: from 10 s (64 atoms, 4 k-points) to 22 s (48 atoms, 2×2×2 k-mesh) on 4 vCPUs (AMD EPYC), summing to 6.5 min.", "r²SCAN single point, 66 runs: from 5 s (64 atoms, 2×2×2 k-mesh) to 18 s (80 atoms, 2×2×2 k-mesh) on 16 vCPUs, summing to 12 min.", "r²SCAN DFPT permittivity and Born charges with their ground state (16 atoms, 48 k-points, further k-points of its own for the field's response): 40 s on 4 vCPUs (Intel Xeon 6975P-C).", "phono3py and our own script, phonon Boltzmann transport with three-phonon scattering and randomly sampled four-phonon processes, after a fit of force constants to given forces (16 atoms, 495 three-phonon q-points): 26 min on 16 vCPUs (AMD EPYC).", "Together these used 11 vCPU-hours."]}}